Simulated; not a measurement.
{"title": "HF replacing OH on (*O)₃Si(OH), with H₂O as the proton's relay, on amorphous SiO₂ with 1.4 free OH per nm², at site 1", "sort": "exchange of an end group", "process": "chemical etching, by neutral molecules or atoms in a vacuum, with no ions, light or solvent", "equation": "(*O)₃Si(OH) + HF(g) + H₂O(g) → (*O)₃SiF + H₂O(g) + H₂O(g)", "notation": "A star marks an atom that is bound to the rest of the solid, a dot a dangling bond, and (g) one molecule or atom in the gas.", "surface": "amorphous SiO₂ with 1.4 free OH per nm². The values are those of this slab's site 1 alone, and a glass's other sites can differ widely, even with the same formula.", "molecules": ["HF, hydrogen fluoride", "H₂O, water"], "series": [{"series": "A molecule breaks one of a surface atom's bonds (the etchant: HF; the surface: amorphous SiO₂ with 1.4 free OH per nm²; the site: 1; the bond: to OH; the atom's end groups: (OH); the atom's bonds to the solid: 3)", "what_changes": "the proton's relay", "here": "H₂O"}, {"series": "A molecule breaks one of a surface atom's bonds (the etchant: HF; the proton's relay: H₂O; the atom's end groups: (OH); the atom's bonds to the solid: 3; the kind of bond: an end group's)", "what_changes": "the surface and its site", "here": "amorphous SiO₂ with 1.4 free OH per nm²; site 1; (*O)₃Si(OH); bond to OH"}], "method": {"slab": "The slab was cut from a glass that the learned potential PET-MAD-S 1.6 quenched from the melt, and that r²SCAN+rVV10 relaxed to zero stress. Its lower part is held, and the cut bonds there are capped with H or OH. That potential chose which silanols to condense, and annealed the top, and r²SCAN+rVV10 then chose among several forms. For this record DFT relaxed all but the 34 held atoms of the slab's 95 (Si₂₉H₈O₅₈), in a periodic cell of 12.05 by 12.04 Å at 91° (1.45 nm²) that is 25 Å high. The cell's sides and the held atoms' places were set beforehand, with our DFT code, another plane-wave PAW code.", "dft": "Plane-wave PAW DFT in VASP 6.6.1, with a cutoff of 500 eV, the Γ point alone, Gaussian smearing of 0.01 eV and a dipole correction. Each gas is one molecule in a box, at the same cutoff. The PAW datasets are VASP's F_GW_new, H_GW, O_GW_new and Si, whose projectors are applied in real space on slabs. Structures were converged on r²SCAN+rVV10's own forces, to 0.03 eV/Å unless a doubt says otherwise, by our optimiser, in which a learned potential only chooses the next point. Each energy is then a single point from a fresh start, with its total moment held at a whole number. Where a closed shell on a slab had orbitals that polarise easily, or a narrow gap, a start with opposed moments was tried too, and a triplet if that won, if the gap was narrow or, in r²SCAN+rVV10, if one atom had filled and empty levels close together. A molecule with a small gap was tried at other total moments. Other methods began from r²SCAN+rVV10's moments, and on a slab kept an open shell's total. The lowest state is given, and that search can miss a lower one. The values in HSE06-D3(BJ), rev-vdW-DF2 and RPBE are such single points on r²SCAN+rVV10's structures, and not those methods' own minima or saddles. RPBE has no dispersion term, so can put a state that dispersion binds, as it does a large adsorbed molecule, far too high. Short launches in RPBE start each run, seed its spins, and print the charges of r²SCAN+rVV10's orbitals, which they then hold still. Their energies and forces, of which VASP can warn, aren't used. HSE06's exact exchange is on VASP's coarser grid (PRECFOCK = Fast), which by an estimate puts about 1% of such cases off by 0.02 to 0.05 eV, or over 10% of a small value.", "search": "Paths were searched with the potential PET-MAD (PET-MAD-S 1.6, learned from r²SCAN without spin), with D3(BJ) added. From 1 choice of reacting atoms it relaxed 179 poses with the bonds half made, tried to climb from 26 of them to saddles, and drove the bonds from 16 other starts, and found 37 paths, repeats included. 9 of the lowest paths were then tried in DFT. The record gives one that runs downhill from the gas if there is one, and otherwise the lowest, preferring those without side reactions. Each saddle has a negative curvature in DFT, and was followed down on both sides. A lower path, or another reaction altogether, may exist. Any barrier between the gas and the path's start wasn't searched for in DFT. Beside those counts, a second search from 39 new starts, with another learned potential, offered DFT two further paths. The lowest product was also sought by a second search, from new starts. Adsorbed forms were then sought again, by 236 relaxations on PET-MAD, this time also keeping those in which a proton passes to a base. DFT relaxed none of the new forms.", "clusters": "A value “on a cluster” is the slab's in HSE06-D3(BJ), plus the named method's less HSE06-D3(BJ)'s on H7FO5Si, which is cut from each structure around the reacting atoms, with H on its 3 cut bonds. A gas is its own cluster. Those runs are PySCF's, all-electron and scalar-relativistic (X2C), with density fitting and no counterpoise correction. The functionals are in x2c-TZVPPall with added diffuse functions, and the VV10 and rVV10 terms are evaluated on densities that were converged without them. CCSD(T) is on restricted Hartree–Fock orbitals in x2c-TZVPPall, with a frozen core, and without the empty natural orbitals that MP2 and HSE06 hardly fill. MP2 adds those orbitals and the step to x2c-QZVPPall with diffuse functions, without extrapolating. Whatever the cluster leaves out, such as most of a molecule's binding by dispersion, stays the hybrid's. As a test of the cut, the change from r²SCAN+rVV10 to HSE06-D3(BJ) in the barrier differs by 0.05 eV between cluster and slab, or 8% of that value. In six steps of deposition, ωB97M-V's values on a cluster lay a mean 0.07 eV (6%) from its values on the whole slab in our DFT code, mostly binding more, and 0.19 eV (25%) for one adsorption.", "zero_point_terms": "They are harmonic, from the vibrations of 11 atoms at and around the reacting bonds, with all the others held. DFT's are from central differences of 0.03 Å, which soften the turning of an X–H, so that a free H₂'s or HF's reads up to about 200i cm⁻¹. "}, "known_errors": ["Where 17 saddles from the same search were set against experiments, mostly for small molecules on silicon and metals, r²SCAN+rVV10's energy from the gas was off by 0.38 eV on average (70% of their mean size), and too low in 16. Against seven measured activation energies of eliminations from silanes, halodisilanes and germanes in the gas, r²SCAN+rVV10 with zero-point terms was off by 0.18 eV on average (8%), and missed our mark on the changes between like reactions (0.28 eV off, or about 100% of their mean size). On those molecules ωB97M-V (7%) and CCSD(T) (5%) met our marks. The highest step of one atom's removal didn't predict the measured activation energies of eight whole etches of Si and SiO₂, and missed our mark. Three of those, all by halogens or their atoms, had a stage for which no path to a stable product was found, and the other five were off by 0.8 eV on average (about 80%). These checks, and any counts of repeated searches, are from calculations in our DFT code, another code. The quickest 26 of 28 steps that were searched afresh in both codes had the same sort of outcome, though in one a search found only a part of the path. Their r²SCAN+rVV10 barriers and other energies differed by a mean 0.018 eV (under 2%), and by at most 0.05 eV but for two reaction energies (0.13 and 0.28 eV), whose searches probably found different products. The other 2 weren't compared.", "In a random 44 steps with a whole barrier, a harder search from another seed moved that by a mean 0.04 eV (3%), and lowered no highest saddle by over 0.05 eV, but in two it found only a barrier 0.3 or 0.5 eV (5 or 48%) higher. Of eight with a partial or stray path, it lowered one by 1.05 eV (75% of those barriers' mean). Of 11 with no barrier, it gave a saddle in one. ", "Energies are electronic ones, extrapolated to no smearing, with no zero-point, thermal or entropy terms and no spin–orbit coupling. They hold for this slab and coverage, and the slab's size wasn't varied for this case.", "A lower adsorbed form may still lie nearby. "], "doubts": ["This is one patch of 1.5 nm² of one glass, whose sites differ from each other and from other patches'. It has strained small rings, and hollows about 5 Å deep. Its two silanols are a vicinal pair, with no hydrogen bond. One top Si is strongly flattened, and may be unusually reactive."], "reacting_bonds": {"mechanism_searched": "The reacting Si atom gains F, and the O atom from which it parts gains H. The proton goes by way of H₂O, which takes it and gives up one of its own.", "site_and_mechanism": "by a relay", "bonds_to_form": ["Si79–F96", "O98–H97", "O94–H99"], "bonds_to_break": ["F96–H97", "O98–H99", "Si79–O94"]}, "outcome": "Two saddles were found on the path. The step's largest rise is from the adsorbed complex to the products apart.", "values": [{"quantity": "barrier", "definition": "The energy of saddle 1 less that of the adsorbed complex. It's the path's largest rise from a minimum to a later saddle. The path itself starts 0.14 eV above the latter, and no barrier between those two was calculated.", "eV": {"r²SCAN+rVV10": 0.61, "CCSD(T) on a cluster": 0.81, "HSE06-D3(BJ)": 0.76, "rev-vdW-DF2": 0.66, "RPBE": 0.83, "ωB97M-V on a cluster": 0.7}, "agreement": "The slab's 3 methods with dispersion span 0.15 eV, or 25% of r²SCAN+rVV10's value.", "zero_point_term_to_add_eV": {"r²SCAN+rVV10": -0.01}}, {"quantity": "saddle's energy from the gas", "definition": "The energy of saddle 1 less that of the reactants apart. It's negative where the saddle lies below the gas's level.", "eV": {"r²SCAN+rVV10": -0.73, "CCSD(T) on a cluster": -0.34, "HSE06-D3(BJ)": -0.47, "rev-vdW-DF2": -0.58, "RPBE": 0.22, "ωB97M-V on a cluster": -0.49}, "agreement": "The slab's 3 methods with dispersion agree on the sign, and span 0.26 eV, or 36% of r²SCAN+rVV10's value. RPBE, without dispersion, has the opposite sign to r²SCAN+rVV10.", "zero_point_term_to_add_eV": {"r²SCAN+rVV10": 0.19}}, {"quantity": "reverse barrier", "definition": "The energy of saddle 1 less that of the path's end. It's the largest such rise on the way back from the path's end.", "eV": {"r²SCAN+rVV10": 0.47, "CCSD(T) on a cluster": 0.71, "HSE06-D3(BJ)": 0.59, "rev-vdW-DF2": 0.47, "RPBE": 0.72, "ωB97M-V on a cluster": 0.57}, "agreement": "The slab's 3 methods with dispersion span 0.12 eV, or 26% of r²SCAN+rVV10's value.", "zero_point_term_to_add_eV": {"r²SCAN+rVV10": -0.01}}, {"quantity": "largest rise", "definition": "Each method's own largest rise from one state to a later one, between the reactants and the products, among the states that it calculated. In r²SCAN+rVV10 it's from the adsorbed complex to the products apart.", "eV": {"r²SCAN+rVV10": 0.94, "CCSD(T) on a cluster": 0.81, "HSE06-D3(BJ)": 0.87, "rev-vdW-DF2": 0.87, "RPBE": 0.83, "ωB97M-V on a cluster": 0.82}, "agreement": "The slab's 3 methods with dispersion span 0.07 eV, or 7% of r²SCAN+rVV10's value.", "zero_point_term_to_add_eV": {"r²SCAN+rVV10": -0.18}}, {"quantity": "adsorption energy", "definition": "The energy of the adsorbed complex less that of the reactants apart. It's negative where the gas binds, before it reacts. Only places near the reacting sites were searched.", "eV": {"r²SCAN+rVV10": -1.34, "CCSD(T) on a cluster": -1.15, "HSE06-D3(BJ)": -1.23, "rev-vdW-DF2": -1.24, "RPBE": -0.62, "ωB97M-V on a cluster": -1.19}, "agreement": "The slab's 3 methods with dispersion agree on the sign, and span 0.11 eV, or 8% of r²SCAN+rVV10's value. RPBE, without dispersion, has the same sign as r²SCAN+rVV10.", "zero_point_term_to_add_eV": {"r²SCAN+rVV10": 0.2}}, {"quantity": "reaction energy", "definition": "The energy of the products apart less that of the reactants apart. It's negative where the step releases energy. The surface after was relaxed from this path's end, and may not be in its lowest form.", "eV": {"r²SCAN+rVV10": -0.4, "CCSD(T) on a cluster": -0.39, "HSE06-D3(BJ)": -0.36, "rev-vdW-DF2": -0.36, "RPBE": -0.44, "ωB97M-V on a cluster": -0.37}, "agreement": "The slab's 3 methods with dispersion agree on the sign, and span 0.04 eV, or 10% of r²SCAN+rVV10's value. RPBE, without dispersion, has the same sign as r²SCAN+rVV10.", "zero_point_term_to_add_eV": {"r²SCAN+rVV10": 0.02}}, {"quantity": "reaction energy before anything leaves", "definition": "The energy of the path's end less that of the reactants apart.", "eV": {"r²SCAN+rVV10": -1.2, "CCSD(T) on a cluster": -1.05, "HSE06-D3(BJ)": -1.07, "rev-vdW-DF2": -1.05, "RPBE": -0.51, "ωB97M-V on a cluster": -1.06}, "agreement": "The slab's 3 methods with dispersion agree on the sign, and span 0.15 eV, or 12% of r²SCAN+rVV10's value. RPBE, without dispersion, has the same sign as r²SCAN+rVV10.", "zero_point_term_to_add_eV": {"r²SCAN+rVV10": 0.19}}, {"quantity": "desorption energy of what leaves", "definition": "The energy of the products apart less that of the path's end. It includes the surface's relaxation afterwards, and no barrier to it was searched for.", "eV": {"r²SCAN+rVV10": 0.8, "CCSD(T) on a cluster": 0.66, "HSE06-D3(BJ)": 0.71, "rev-vdW-DF2": 0.68, "RPBE": 0.07, "ωB97M-V on a cluster": 0.68}, "agreement": "The slab's 3 methods with dispersion agree on the sign, and span 0.12 eV, or 15% of r²SCAN+rVV10's value. RPBE, without dispersion, has the same sign as r²SCAN+rVV10.", "zero_point_term_to_add_eV": {"r²SCAN+rVV10": -0.17}}], "rate_constants": {"about": "log₁₀ of rates in s⁻¹ over one saddle at one site, by harmonic transition-state theory. Each takes its method's energies, and r²SCAN+rVV10's quantum vibrations of the atoms that the zero-point terms cover, with those under 50 cm⁻¹ raised to that. The spread is that of the methods with dispersion. It isn't the whole error, since tunnelling, other paths, anharmonic motion and the other atoms' entropy are left out. None is given where a barrier is too low for the theory, or from a molecule that the method binds by under 3kT. They haven't been checked against measurements, and aren't rates of growth or etching.", "tables": [{"of": "From the adsorbed complex over saddle 1. The molecule can desorb instead, so this doesn't rank gases by how readily they react. The products lie above this saddle, so the whole step can be far slower.", "rates": [{"celsius": 25, "log10_per_second": {"r²SCAN+rVV10": 1.4, "CCSD(T) on a cluster": -1.8, "HSE06-D3(BJ)": -1.0, "rev-vdW-DF2": 0.6, "RPBE": -2.3, "ωB97M-V on a cluster": -0.1}, "spread_in_decades": 3.2}, {"celsius": 250, "log10_per_second": {"r²SCAN+rVV10": 5.6, "CCSD(T) on a cluster": 3.8, "HSE06-D3(BJ)": 4.2, "rev-vdW-DF2": 5.1, "RPBE": 3.5, "ωB97M-V on a cluster": 4.8}, "spread_in_decades": 1.8}, {"celsius": 600, "log10_per_second": {"r²SCAN+rVV10": 7.8, "CCSD(T) on a cluster": 6.7, "HSE06-D3(BJ)": 7.0, "rev-vdW-DF2": 7.5, "RPBE": 6.5, "ωB97M-V on a cluster": 7.3}, "spread_in_decades": 1.1}]}, {"of": "Backwards from the path's end over saddle 1. The molecule can desorb instead, so this doesn't rank gases by how readily they react.", "rates": [{"celsius": 25, "log10_per_second": {"r²SCAN+rVV10": 3.1, "CCSD(T) on a cluster": -0.9, "HSE06-D3(BJ)": 1.1, "rev-vdW-DF2": 3.2, "RPBE": null, "ωB97M-V on a cluster": 1.5}, "spread_in_decades": 4.1}, {"celsius": 250, "log10_per_second": {"r²SCAN+rVV10": 6.0, "CCSD(T) on a cluster": 3.7, "HSE06-D3(BJ)": 4.9, "rev-vdW-DF2": 6.0, "RPBE": null, "ωB97M-V on a cluster": 5.1}, "spread_in_decades": 2.3}, {"celsius": 600, "log10_per_second": {"r²SCAN+rVV10": 7.5, "CCSD(T) on a cluster": 6.1, "HSE06-D3(BJ)": 6.8, "rev-vdW-DF2": 7.5, "RPBE": null, "ωB97M-V on a cluster": 6.9}, "spread_in_decades": 1.4}]}]}, "notes": ["A separate search over sites and conformers found no product of this equation alone that lies more than 0.05 eV below this path's."], "states": {"about": "All of these are r²SCAN+rVV10's, unless a key names another method. An atom's number is its place in the cell, and a bonded neighbour is any atom within about 1.3 times the sum of the covalent radii, which at a saddle can be a mere contact. Energies count from the surface before the step, with any arriving gas far away. An imaginary wavenumber is from DFT's curvature along a direction that the optimiser's model gave, so its size is roughly a lower limit. Stiff vibrations are the harmonic ones above 1300 cm⁻¹, of the atoms around the reacting bonds alone. A slab's gap and edges are those of the whole thin slab at its k-points, surface states and underside included, so they aren't the material's own. Where a molecule has no bound empty level, its LUMO is a state of its box. The dipole is the whole cell's, and is positive where its positive end is on top. Bader's charges are from VASP's smooth valence density, in basins that critic2 found, and in tests lay up to 0.23 e from those of our DFT code (about 6% of Si's, and 10% of H's). ", "in_order": [{"state": "the surface before the step", "is": "a minimum", "lengths_Å": {"Si79–O94": 1.62}, "stiff_vibrations_per_cm": [3847], "bonded_neighbours_Å": {"Si79": "O94 1.62, O70 1.63, O68 1.65, O80 1.66", "O94": "H95 0.96, Si79 1.62"}, "bader_charges_e": {"Si79": 3.23, "O94": -1.46}, "gap_eV": {"r²SCAN+rVV10": 5.79, "HSE06-D3(BJ)": 6.9}, "band_edges_from_the_vacuum_eV": {"r²SCAN+rVV10": {"highest_filled": -8.0, "lowest_empty": -2.21}, "HSE06-D3(BJ)": {"highest_filled": -8.95, "lowest_empty": -2.05}}, "dipole_e_Å": -0.42}, {"state": "the first arriving gas", "is": "a molecule of HF", "lengths_Å": {"F96–H97": 0.92}, "stiff_vibrations_per_cm": [4055], "bonded_neighbours_Å": {"F96": "H97 0.92", "H97": "F96 0.92"}, "bader_charges_e": {"F96": -0.77, "H97": 0.77}, "homo_lumo_gap_eV": {"r²SCAN+rVV10": 9.72, "HSE06-D3(BJ)": 10.73}}, {"state": "the second arriving gas", "is": "a molecule of H₂O", "lengths_Å": {"O98–H99": 0.96}, "stiff_vibrations_per_cm": [1629, 3778, 3882], "bonded_neighbours_Å": {"O98": "H99 0.96, H100 0.96", "H99": "O98 0.96"}, "bader_charges_e": {"O98": -1.25, "H99": 0.62}, "homo_lumo_gap_eV": {"r²SCAN+rVV10": 7.19, "HSE06-D3(BJ)": 7.95}}, {"state": "the adsorbed complex", "is": "a minimum off the path, the lowest that was found with the gas whole, which may lie at another site", "energy_eV": -1.34, "lengths_Å": {"O98–H97": 1.51, "F96–H97": 0.98, "O98–H99": 0.97, "F96–H95": 1.79, "H100–O91": 1.96}, "stiff_vibrations_per_cm": [1641, 2894, 3575, 3597, 3724], "bonded_neighbours_Å": {"O91": "H92 0.96, Si72 1.64", "H95": "O94 0.97", "F96": "H97 0.98", "H97": "F96 0.98", "O98": "H99 0.97, H100 0.97", "H99": "O98 0.97", "H100": "O98 0.97"}, "bader_charges_e": {"O91": -1.46, "H95": 0.71, "F96": -0.82, "H97": 0.76, "O98": -1.3, "H99": 0.66, "H100": 0.67, "sum over the atoms from the gas": -0.02}, "gap_eV": {"r²SCAN+rVV10": 5.78, "HSE06-D3(BJ)": 6.91}, "dipole_e_Å": -0.45}, {"state": "the path's start", "is": "a minimum", "energy_eV": -1.19, "lengths_Å": {"Si79–F96": 4.14, "O98–H97": 1.53, "O94–H99": 1.86, "F96–H97": 0.98, "O98–H99": 0.97, "Si79–O94": 1.64}}, {"state": "saddle 1", "is": "a saddle", "energy_eV": -0.73, "lengths_Å": {"Si79–F96": 1.84, "O98–H97": 1.15, "O94–H99": 1.74, "F96–H97": 1.22, "O98–H99": 1.0, "Si79–O94": 1.69}, "angles_deg": {"H97–F96–Si79": 105, "O94–Si79–F96": 84, "F96–H97–O98": 161, "H99–O98–H97": 93, "O98–H99–O94": 139, "Si79–O94–H99": 106}, "stiff_vibrations_per_cm": [1317, 1466, 1641, 1775, 3194, 3568, 3771], "bonded_neighbours_Å": {"Si79": "O70 1.67, O80 1.69, O94 1.69, O68 1.73, F96 1.84", "O94": "H95 0.96, Si79 1.69", "F96": "H97 1.22, Si79 1.84", "H97": "O98 1.15, F96 1.22", "O98": "H100 0.98, H99 1.00, H97 1.15", "H99": "O98 1.00"}, "bader_charges_e": {"Si79": 3.26, "O94": -1.45, "F96": -0.8, "H97": 0.71, "O98": -1.31, "H99": 0.7}, "gap_eV": {"r²SCAN+rVV10": 5.73, "HSE06-D3(BJ)": 6.83}, "dipole_e_Å": -0.38}, {"state": "intermediate 1", "is": "a minimum", "energy_eV": -0.99, "lengths_Å": {"Si79–F96": 1.65, "O98–H97": 0.97, "O94–H99": 1.05, "F96–H97": 2.34, "O98–H99": 1.45, "Si79–O94": 1.82}}, {"state": "saddle 2", "is": "a saddle", "energy_eV": -0.79, "lengths_Å": {"Si79–F96": 1.6, "O98–H97": 0.96, "O94–H99": 0.99, "F96–H97": 2.85, "O98–H99": 1.69, "Si79–O94": 2.24}, "angles_deg": {"H97–F96–Si79": 118, "O94–Si79–F96": 73, "F96–H97–O98": 102, "H99–O98–H97": 105, "O98–H99–O94": 173, "Si79–O94–H99": 114}, "stiff_vibrations_per_cm": [1609, 1643, 3247, 3668, 3819, 3823], "bonded_neighbours_Å": {"Si79": "F96 1.60, O70 1.64, O68 1.67, O80 1.71, O94 2.24", "O94": "H95 0.96, H99 0.99, Si79 2.24", "F96": "Si79 1.60", "H97": "O98 0.96", "O98": "H97 0.96, H100 0.97", "H99": "O94 0.99"}, "bader_charges_e": {"Si79": 3.25, "O94": -1.34, "F96": -0.84, "H97": 0.66, "O98": -1.29, "H99": 0.69}, "gap_eV": {"r²SCAN+rVV10": 5.7, "HSE06-D3(BJ)": 6.82}, "dipole_e_Å": -0.44}, {"state": "the path's end", "is": "a minimum", "energy_eV": -1.2, "lengths_Å": {"Si79–F96": 1.59, "O98–H97": 0.96, "O94–H99": 0.98, "F96–H97": 1.99, "O98–H99": 1.9, "Si79–O94": 5.54}, "stiff_vibrations_per_cm": [1645, 1663, 3559, 3694, 3795, 3803], "bonded_neighbours_Å": {"Si79": "F96 1.59, O70 1.62, O68 1.64, O80 1.65", "O94": "H95 0.96, H99 0.98", "F96": "Si79 1.59", "H97": "O98 0.96", "O98": "H97 0.96, H100 0.97", "H99": "O94 0.98"}, "bader_charges_e": {"Si79": 3.25, "O94": -1.28, "F96": -0.84, "H97": 0.67, "O98": -1.3, "H99": 0.66}, "gap_eV": {"r²SCAN+rVV10": 4.78, "HSE06-D3(BJ)": 5.97}, "dipole_e_Å": -0.7}, {"state": "the surface after the step", "is": "a minimum", "lengths_Å": {"Si79–F96": 1.58}, "bonded_neighbours_Å": {"Si79": "F96 1.58, O70 1.62, O68 1.64, O80 1.66", "F96": "Si79 1.58"}, "bader_charges_e": {"Si79": 3.25, "F96": -0.84}, "gap_eV": {"r²SCAN+rVV10": 5.77, "HSE06-D3(BJ)": 6.89}, "band_edges_from_the_vacuum_eV": {"r²SCAN+rVV10": {"highest_filled": -8.06, "lowest_empty": -2.28}, "HSE06-D3(BJ)": {"highest_filled": -8.99, "lowest_empty": -2.1}}, "dipole_e_Å": -0.49}, {"state": "the first leaving gas", "is": "a molecule of H₂O", "lengths_Å": {"O94–H99": 0.96}, "stiff_vibrations_per_cm": [1629, 3778, 3882], "bonded_neighbours_Å": {"O94": "H95 0.96, H99 0.96", "H99": "O94 0.96"}, "bader_charges_e": {"O94": -1.23, "H99": 0.61}, "homo_lumo_gap_eV": {"r²SCAN+rVV10": 7.2, "HSE06-D3(BJ)": 7.95}}, {"state": "the second leaving gas", "is": "a molecule of H₂O", "lengths_Å": {"O98–H97": 0.96}, "stiff_vibrations_per_cm": [1636, 3786, 3890], "bonded_neighbours_Å": {"H97": "O98 0.96", "O98": "H97 0.96, H100 0.96"}, "bader_charges_e": {"H97": 0.63, "O98": -1.25}, "homo_lumo_gap_eV": {"r²SCAN+rVV10": 7.19, "HSE06-D3(BJ)": 7.96}}]}, "structures": {"about": "Positions in Å of the reacting groups and the atoms that hold them, with the vacuum along +z. The minima and saddles are r²SCAN+rVV10's. The slab is periodic in its plane, so two bonded atoms may be printed a cell apart.", "the path's start": "O68 11.77 6.10 13.36; O70 9.83 6.09 15.09; Si79 11.41 6.35 14.94; O80 12.16 7.77 15.37; O94 12.07 5.19 15.90; H95 12.92 5.38 16.30; F96 8.54 5.51 17.80; H97 9.13 4.76 17.62; O98 10.14 3.66 17.28; H99 10.87 4.10 16.81; H100 9.77 3.03 16.64", "saddle 1": "O68 11.79 6.22 13.44; O70 9.82 6.03 14.95; Si79 11.45 6.30 15.14; O80 12.31 7.73 15.43; O94 12.21 4.84 15.53; H95 12.60 4.40 14.76; F96 11.06 6.37 16.93; H97 10.57 5.28 17.19; O98 10.36 4.15 17.18; H99 11.09 3.96 16.52; H100 9.52 3.98 16.70", "saddle 2": "O68 11.83 6.09 13.48; O70 9.79 6.19 15.13; Si79 11.42 6.28 15.08; O80 12.14 7.82 15.33; O94 11.58 4.06 14.89; H95 11.26 3.56 14.13; F96 11.93 5.73 16.50; H97 10.47 3.59 17.70; O98 10.68 2.86 17.11; H99 11.31 3.57 15.71; H100 9.84 2.55 16.75", "the path's end": "O68 11.74 6.09 13.34; O70 9.78 6.16 15.11; Si79 11.37 6.39 14.91; O80 12.10 7.80 15.35; O94 12.77 1.03 15.13; H95 12.23 1.32 14.38; F96 12.06 5.27 15.80; H97 11.42 3.56 16.61; O98 11.14 2.66 16.78; H99 12.37 1.54 15.86; H100 10.28 2.57 16.33"}, "run_times": ["search for the step's paths with the learned potential PET-MAD and D3(BJ) (100 atoms): 6,621 s on 16 vCPUs (AMD EPYC).", "starts for a second search with the learned potential PET-MAD and D3(BJ) (100 atoms): 387 s on 8 vCPUs (Intel Xeon).", "searches for saddles and their ends with a learned potential, and not DFT (100 atoms): 182 s on one shared H100.", "single points on a second search's paths with the learned potential PET-MAD and D3(BJ) (100 atoms): 123 s on 4 vCPUs (Intel Xeon).", "search for the lowest product with the learned potential PET-MAD and D3(BJ), 2 runs (97 to 100 atoms): 253 to 273 s each on 16 vCPUs (AMD EPYC).", "first guesses at the step's saddles with the learned potential PET-MAD and D3(BJ) (97 atoms): 284 s on 16 vCPUs (AMD EPYC).", "relaxations with a learned potential, and not DFT (94 atoms): 25 s on one shared H100.", "checks of the proposed structures with the learned potential PET-MAD and D3(BJ) (97 atoms): 30 s on 8 vCPUs (Intel Xeon).", "search for adsorbed complexes with the learned potential PET-MAD and D3(BJ), 2 runs (100 atoms): 702 to 1,068 s each on 16 vCPUs (AMD EPYC).", "single points of a molecule or a capped cluster in HSE06-D3(BJ), ωB97M-V, r²SCAN+rVV10, in a triple-zeta basis, in PySCF, 10 runs (2 to 14 atoms): 9 to 76 s each on 8 vCPUs (AMD EPYC).", "CCSD(T) of a molecule or a capped cluster in a triple-zeta basis, with MP2 in a quadruple-zeta one, in PySCF, 6 runs (2 to 9 atoms): 6 to 55 s each on 8 vCPUs (AMD EPYC).", "CCSD(T) of a molecule or a capped cluster in a triple-zeta basis, with MP2 in a quadruple-zeta one, in PySCF, 4 runs (14 atoms): 138 to 187 s each on 16 vCPUs (AMD EPYC, Intel Xeon)."]}